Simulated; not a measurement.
{"material": "amorphous Hf₇₇Al₂₃ oxynitride with 8% N", "family": "amorphous high-κ oxides", "design": {"base": "Hf", "second": "Al", "second_percent": 23, "third": null, "third_percent": 0, "fourth": null, "fourth_percent": 0, "nitrogen": 8}, "nominal_atomic_percent": {"Al": 8.18, "Hf": 27.38, "N": 5.16, "O": 59.29}, "method": "One cell of this glass, which learned potentials quenched from the melt and DFT then relaxed. One cell's values scatter about the glass's. Springs kept the hot anions from pairing. So fast a quench leaves more disorder than a real glass has, and the composition may really crystallise or unmix. VASP then calculated the cells in r²SCAN+rVV10 at one k-point, without spin. A cell counts as relaxed if no force is over 0.15 eV/Å. A learned potential proposes how the ions follow a strain or a field, and directions in which it slides are pinned. That can leave one cell's modulus a fifth too high. The moduli are Voigt's averages, an upper bound. Neighbours are counted within 1.32 times the cation's usual distance to its three nearest anions, and their means are over the cations. The mean bond length averages each kind of bond's median. The formation energy is from the elements' crystals and molecules, whose runs had their own cutoff and k-meshes, with no correction. The electrons' responses are plain r²SCAN's. The spectrum is of independent electrons on a finer mesh, with the empty bands raised by HSE06's shift. Tauc's line is fitted where α is 30,000 to 200,000 per cm, and no gap is given where it ends well below the cells' lowest transitions. The index is at 633 nm, from ε∞ in a finite field, with that spectrum's dispersion.", "check_against_measurements": {"summary": "Against measurements on dense films and bulk glasses of oxides and oxynitrides, this method's mean error, and its root-mean-square error in a change, were: density 1% low and 5% (45 cases); Young's modulus 18% low and 21% (29 cases); index 1% high and 3% (34 cases); dielectric constant κ 3% low and 37% (76 cases); Tauc gap 13% low and 23% (31 cases, and 1 with no value). Over amorphous materials of all sorts, they were 1% high and 2% for 50 bond lengths, and 1% high and 13% for 53 coordination numbers. No formation energy or thermal conductivity was compared.", "properties": {"density": {"bar": "met", "least_change_taken_as_resolved": "12%"}, "Young's modulus": {"bar": "missed, with an error in a change of 21% (23% among films), against a bar of 11% and 64% for predicting no change", "least_change_taken_as_resolved": "26%"}, "refractive index": {"bar": "missed, with an error in a change of 4.1% among films, against a bar of 3.5% and 19% for predicting no change", "least_change_taken_as_resolved": "7%"}, "dielectric constant κ": {"bar": "missed, with an error in a change of 37% (45% among films), against a bar of 15% and 90% for predicting no change", "least_change_taken_as_resolved": "57%"}, "Tauc gap": {"bar": "missed, with an error in a change of 23%, against a bar of 9% and 39% for predicting no change", "least_change_taken_as_resolved": "26%"}, "mean bond length": {"bar": "missed, with an error in a change of 2.7% among films, against a bar of 2% and 22% for predicting no change", "least_change_taken_as_resolved": "4%"}, "mean coordination number": {"bar": "missed, with an error in a change of 13% (15% among films), against a bar of 10% and 69% for predicting no change", "least_change_taken_as_resolved": "17%"}}}, "atoms_in_the_cell": {"Al": 8, "Hf": 28, "N": 6, "O": 59}, "density_g_per_cm3": 8.696, "youngs_modulus_gpa": 173.653, "mean_coordination": 6.083, "mean_bond_length_angstrom": 2.07, "formation_energy_ev_per_atom": -3.436, "static_dielectric_constant": 18.811, "refractive_index": 2.111, "tauc_gap_ev": 4.316, "bulk_modulus_gpa": 139.926, "shear_modulus_gpa": 67.143, "electronic_dielectric_constant": 4.309, "hse06_gap_between_levels_at_gamma_ev": 4.482, "failures": [], "structure_from_the_learned_potential": {"cubic_cell_side_angstrom": 10.63, "positions_angstrom": {"Al": [[2.326, 4.549, 3.152], [1.372, 2.59, 5.585], [7.922, 5.014, 1.321], [5.79, 2.111, 5.443], [8.106, 5.888, 9.192], [7.393, 10.6, 2.827], [3.796, 4.184, 6.066], [2.645, 2.284, 1.406]], "Hf": [[0.512, 10.453, 10.365], [0.836, 9.862, 6.724], [9.934, 4.185, 3.493], [0.419, 7.016, 4.893], [0.631, 4.399, 0.325], [8.518, 4.69, 6.573], [8.915, 9.217, 5.35], [6.576, 8.203, 10.565], [5.424, 0.671, 9.897], [3.885, 10.032, 2.036], [6.332, 3.505, 8.847], [7.705, 7.56, 2.841], [9.993, 1.927, 8.201], [3.711, 8.742, 9.087], [5.71, 9.768, 5.526], [3.033, 3.944, 8.908], [8.758, 2.193, 0.564], [5.696, 2.346, 1.929], [5.524, 6.366, 7.045], [3.303, 0.95, 7.377], [3.986, 7.334, 4.148], [6.502, 4.876, 4.108], [8.578, 9.489, 8.414], [0.386, 6.833, 8.611], [1.68, 7.63, 0.78], [0.409, 0.043, 2.979], [8.975, 1.744, 5.284], [4.428, 5.337, 1.143]], "N": [[9.446, 3.939, 1.501], [6.701, 2.129, 10.515], [6.915, 5.257, 7.994], [8.203, 3.541, 4.798], [10.392, 8.001, 6.727], [9.553, 0.172, 6.794]], "O": [[5.969, 6.822, 3.378], [4.44, 2.141, 8.755], [4.949, 8.01, 5.978], [5.308, 7.619, 8.727], [10.474, 2.887, 6.507], [9.074, 0.117, 3.835], [7.752, 1.656, 2.27], [1.322, 4.96, 8.927], [2.399, 5.631, 0.768], [3.822, 5.292, 7.517], [5.639, 0.409, 2.635], [1.807, 0.895, 5.9], [0.569, 9.481, 4.687], [7.753, 6.764, 0.952], [2.229, 7.409, 9.38], [7.141, 9.228, 4.135], [4.764, 5.462, 5.22], [10.52, 8.924, 9.219], [4.387, 9.365, 3.944], [8.091, 7.656, 9.208], [7.42, 9.092, 6.73], [2.337, 7.128, 5.199], [5.114, 7.053, 0.666], [4.753, 10.347, 8.208], [7.262, 6.014, 5.646], [7.717, 4.516, 10.233], [0.078, 2.211, 4.134], [10.359, 1.003, 1.261], [0.802, 5.624, 3.281], [7.461, 9.234, 1.605], [2.376, 9.592, 10.62], [0.404, 9.178, 1.577], [4.871, 9.501, 0.199], [1.351, 3.435, 2.137], [10.157, 3.033, 9.817], [5.626, 2.968, 3.944], [2.286, 0.712, 2.422], [2.132, 2.906, 10.437], [9.528, 5.544, 8.206], [8.287, 5.55, 3.097], [5.394, 3.333, 6.612], [6.292, 4.429, 1.916], [2.951, 8.184, 2.282], [4.554, 0.849, 5.797], [9.37, 7.815, 3.953], [4.14, 1.249, 0.812], [3.866, 3.395, 2.033], [2.621, 9.504, 7.527], [0.054, 6.479, 0.027], [2.654, 2.982, 7.079], [2.5, 3.765, 4.775], [9.253, 0.564, 9.592], [7.066, 0.91, 5.396], [3.623, 5.703, 2.998], [10.135, 5.339, 5.445], [7.006, 9.984, 9.512], [4.74, 4.419, 9.95], [8.112, 2.79, 7.675], [1.15, 0.801, 8.576]]}}, "structure_relaxed_by_dft": {"cubic_cell_side_angstrom": 10.603, "positions_angstrom": {"Al": [[2.364, 4.522, 3.105], [1.374, 2.584, 5.563], [7.904, 4.99, 1.317], [5.758, 2.1, 5.432], [8.107, 5.866, 9.206], [7.374, 10.568, 2.815], [3.783, 4.183, 6.05], [2.614, 2.272, 1.416]], "Hf": [[0.518, 10.416, 10.357], [0.841, 9.816, 6.684], [9.948, 4.184, 3.477], [0.436, 7.009, 4.846], [0.616, 4.388, 0.322], [8.519, 4.688, 6.558], [8.874, 9.171, 5.34], [6.551, 8.189, 10.514], [5.398, 0.67, 9.871], [3.858, 10.004, 2.027], [6.328, 3.49, 8.805], [7.687, 7.54, 2.814], [9.986, 1.917, 8.175], [3.7, 8.698, 9.09], [5.685, 9.75, 5.515], [3.031, 3.936, 8.893], [8.726, 2.194, 0.552], [5.666, 2.34, 1.923], [5.532, 6.35, 7.024], [3.267, 0.937, 7.379], [3.983, 7.326, 4.14], [6.493, 4.858, 4.098], [8.563, 9.469, 8.396], [0.383, 6.829, 8.583], [1.659, 7.583, 0.813], [0.389, 0.061, 2.984], [8.941, 1.742, 5.266], [4.436, 5.342, 1.146]], "N": [[9.425, 3.933, 1.503], [6.675, 2.124, 10.495], [6.913, 5.253, 8.001], [8.186, 3.544, 4.771], [10.33, 7.963, 6.694], [9.533, 0.168, 6.78]], "O": [[5.95, 6.811, 3.357], [4.422, 2.137, 8.727], [4.944, 7.986, 5.955], [5.316, 7.609, 8.698], [10.449, 2.893, 6.484], [9.041, 0.11, 3.822], [7.729, 1.661, 2.269], [1.325, 4.957, 8.901], [2.393, 5.592, 0.785], [3.826, 5.28, 7.507], [5.625, 0.4, 2.611], [1.796, 0.884, 5.872], [0.575, 9.424, 4.651], [7.679, 6.718, 0.908], [2.217, 7.378, 9.393], [7.117, 9.193, 4.115], [4.761, 5.448, 5.208], [10.502, 8.904, 9.187], [4.376, 9.358, 3.935], [8.093, 7.636, 9.185], [7.388, 9.073, 6.722], [2.346, 7.104, 5.219], [5.032, 7.083, 0.633], [4.719, 10.308, 8.191], [7.247, 6.006, 5.642], [7.729, 4.452, 10.21], [0.085, 2.174, 4.124], [10.328, 1.007, 1.261], [0.831, 5.653, 3.224], [7.455, 9.212, 1.584], [2.388, 9.555, 0.024], [0.389, 9.158, 1.566], [4.869, 9.493, 0.207], [1.312, 3.425, 2.149], [10.135, 3.028, 9.79], [5.604, 2.959, 3.935], [2.268, 0.718, 2.418], [2.12, 2.897, 10.42], [9.517, 5.522, 8.201], [8.274, 5.541, 3.074], [5.398, 3.337, 6.595], [6.27, 4.415, 1.906], [2.921, 8.164, 2.314], [4.53, 0.852, 5.796], [9.35, 7.796, 3.92], [4.119, 1.262, 0.819], [3.814, 3.4, 2.065], [2.6, 9.449, 7.528], [0.032, 6.46, 0.039], [2.643, 2.97, 7.054], [2.481, 3.777, 4.761], [9.241, 0.565, 9.573], [7.04, 0.905, 5.366], [3.639, 5.701, 2.994], [10.119, 5.328, 5.395], [6.982, 9.971, 9.473], [4.729, 4.401, 9.942], [8.098, 2.771, 7.634], [1.179, 0.807, 8.554]]}}, "run_times": ["melt and quench on the learned potential PET-MAD-S 1.6 (with VASP's single points, to correct its pressure), 6 runs (96 to 101 atoms): 4,363 to 7,320 s each on 4 vCPUs (AMD EPYC, Intel Xeon).", "r²SCAN+rVV10 relaxation in VASP, 6 runs (96 to 101 atoms): 264 to 994 s each on 16 vCPUs (AMD EPYC).", "r²SCAN response to a field in VASP, 4 runs (96 to 101 atoms): 843 to 2,108 s each on 16 vCPUs (AMD EPYC, Intel Xeon).", "r²SCAN+rVV10 force constants in VASP, 4 runs (96 to 101 atoms): 469 to 887 s each on 16 vCPUs (AMD EPYC, Intel Xeon).", "r²SCAN+rVV10 elastic constants in VASP, 6 runs (96 to 101 atoms): 659 to 1,488 s each on 16 vCPUs (AMD EPYC).", "HSE06 levels in VASP, 4 runs (96 to 101 atoms): 176 to 298 s each on 16 vCPUs (AMD EPYC, Intel Xeon).", "r²SCAN optical spectrum in VASP, 4 runs (96 to 101 atoms): 366 to 760 s each on 16 vCPUs (AMD EPYC, Intel Xeon)."]}